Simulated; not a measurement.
{"formula": "C10H10N8Ni", "space_group": "P-1", "property": "surface energy and band edges", "of": {"face": "(1 1 0)", "termination": "H, with half a plane of C6H4N6 at 0.47 Å, C at 1.11 Å, HN at 1.24 Å, C at 1.37 Å, H at 1.74 Å, Ni at 1.93 Å, H at 2.55 Å, N at 2.81 Å, CHN at 2.95 Å, H at 3.13 Å, CH at 3.27 Å, C3HN2 at 3.56 Å, C3HN2 at 4.03 Å, CH at 4.32 Å, H at 4.46 Å, CHN at 4.64 Å, N at 4.78 Å, H at 5.04 Å, Ni at 5.66 Å, H at 5.85 Å, C at 6.22 Å, HN at 6.35 Å, C at 6.48 Å, H at 6.64 Å, C6H4N6 at 7.12 Å, H at 7.59 Å, C at 7.76 Å and N at 7.84 Å beneath it as cut"}, "method": {"name": "r²SCAN+rVV10 on a slab, with HSE06 for the band edges that are marked so", "program": "dft", "known_error": "Magnets with a gap are untested, and on ten faces of other crystals ionisation energies were on average 0.8 eV too low in r²SCAN and 0.4 eV off in HSE06, and up to 1.7 and 1.1 too low."}, "notes": ["The band edges are the crystal's own, and leave out the face's states in the gap.", "Layers, chains or molecules can stay where the learned potential left them, with forces under the limit, so the outer atoms' moves are unsure.", "The moments are sizes, for each element's outermost atoms, however deep those lie. Each is within a sphere whose radius is about 0.4 of its atom's shortest bond, so a change in that bond at the face changes the value by that alone.", "The cut isn't flat, but goes round some atoms.", "The cut breaks 2.2 Ni–N (2.08 Å) bonds per nm², for the two new faces together.", "The slab's atoms weren't shaken in DFT, so any distortion that orders the orbitals at the face may have been missed. In our tests with a U on six faces whose ions have a choice of orbitals, shaking lowered two surface energies, by 12 and 23%.", "The slab is bare and stoichiometric. A learned potential (PET-OMat) chose its cut and starting positions, from which r²SCAN+rVV10 relaxed it, with its middle held. A reconstruction may have been missed.", "The remaining notes are on the crystal's structure and ground state.", "r²SCAN makes azides too stable beside N₂. So an azide can seem stable though the real one would release energy by giving off N₂.", "Without a U, the gap in r²SCAN+rVV10 of a compound with moments on an open d shell can be several times too narrow.", "r²SCAN+rVV10 can choose the wrong magnetic order, or give one to a crystal that really has none."], "caution": "Some of these results are doubtful; see the notes after them.", "structure": {"cell": {"a": 7.963, "b": 8.867, "c": 10.142, "alpha": 83.84, "beta": 66.42, "gamma": 65.16}, "sites": [["Ni", "2i", 0.1994, 0.0194, 0.4759], ["C", "2i", 0.0787, 0.4448, 0.2254], ["C", "2i", 0.0875, 0.3361, 0.3337], ["C", "2i", 0.1686, 0.3795, 0.0835], ["C", "2i", 0.1957, 0.9397, 0.7744], ["C", "2i", 0.2519, 0.8445, 0.8794], ["C", "2i", 0.2607, 0.2077, 0.0556], ["C", "2i", 0.2649, 0.1079, 0.1704], ["C", "2i", 0.3277, 0.7068, 0.6237], ["C", "2i", 0.3532, 0.6728, 0.8526], ["C", "2i", 0.3878, 0.6027, 0.7232], ["N", "2i", 0.1097, 0.8594, 0.4115], ["N", "2i", 0.181, 0.1703, 0.3072], ["N", "2i", 0.1945, 0.7846, 0.2957], ["N", "2i", 0.2363, 0.8732, 0.6467], ["N", "2i", 0.2578, 0.1928, 0.5549], ["N", "2i", 0.279, 0.7113, 0.1842], ["N", "2i", 0.3803, 0.1588, 0.6027], ["N", "2i", 0.5001, 0.872, 0.3469], ["H", "2i", 0.0035, 0.5777, 0.2535], ["H", "2i", 0.0189, 0.381, 0.4461], ["H", "2i", 0.1168, 0.0742, 0.7912], ["H", "2i", 0.1672, 0.4607, -0.0042], ["H", "2i", 0.2178, 0.9036, 0.9804], ["H", "2i", 0.33, 0.152, 0.9463], ["H", "2i", 0.3387, -0.0265, 0.1532], ["H", "2i", 0.3522, 0.6585, 0.5208], ["H", "2i", 0.4029, 0.5958, 0.9313], ["H", "2i", 0.4603, 0.4688, 0.7003]], "relaxed_in": "r²SCAN+rVV10", "starting_structure": "a measured one from the Crystallography Open Database", "slab": {"atoms": 232, "thickness_A": 26.6, "surface_cell": {"a": 9.1, "b": 10.14, "gamma": 75.8}}}, "values": {"surface_energy_J_per_m2": 0.3, "ionisation_energy_eV": 5.58, "electron_affinity_eV": 3.28, "ionisation_energy_hse06_eV": 6.37, "electron_affinity_hse06_eV": 2.79, "gap_at_face_eV": 1.7, "filled_surface_states_above_valence_top_eV": 0.35, "empty_surface_states_below_conduction_bottom_eV": 0.26, "tensile_surface_stress_averaged_over_directions_N_per_m": 0.1, "outer_atoms_move_out_from_slab_middle_A": {"H": -0.3}, "moment_within_spheres_of_topmost_atoms_μB": {"Ni": 0.02}, "their_moment_within_spheres_in_the_crystal_μB": {"Ni": 1.54}}, "ground_state": {"method": "r²SCAN+rVV10", "program": "dft", "energy_above_hull_meV_per_atom": 283, "magnetic_order": "antiferromagnetic"}, "notes_on_the_results": {"notes": ["Relaxing moves N atoms by up to 2.3 Å, so the values are of a face that has rearranged, and may no longer end as it was cut.", "The slab was started in the crystal's magnetic order, and no other was tried at the face. Some Ni atoms near a face lost over 1.5 μB. That may be real, but the run may also have settled in a higher state, which would make its values false.", "The remaining notes are on the crystal's structure and ground state.", "Its volume ends 9% smaller and its cell's b ends 6% shorter than in the measured structure from which it began. The calculation leaves out thermal and zero-point expansion."]}, "run_times": {"this_property": ["The learned potential PET-OMat, first guess at the structure, which DFT may not use (116 atoms): 54 s on 4 vCPUs (AMD EPYC).", "The learned potential PET-OMat, screening and relaxations of candidate slabs, 2 runs: 14 s (at most 96 atoms) and 10 min (at most 200 atoms, 1 face) on 16 vCPUs (AMD EPYC).", "r²SCAN+rVV10 relaxation in a fixed cell, 2 runs (4 k-points, spin-polarised, cell with vacuum): 1.9 min (116 atoms, 14 steps) and 4.5 min (232 atoms, 15 steps) on 16 vCPUs (AMD EPYC).", "r²SCAN+rVV10 single point, 4 runs (spin-polarised): from 38 s (116 atoms, 12 k-points) to 90 s (232 atoms, 6 k-points, cell with vacuum) on 16 vCPUs, summing to 4.1 min.", "r²SCAN+rVV10 single point with band energies, 2 runs (spin-polarised): 24 s (116 atoms, 8 k-points, bands at 1 k-point) and 4.3 min (232 atoms, 6 k-points, bands at 14 k-points, cell with vacuum) on 16 vCPUs (AMD EPYC).", "HSE06 single point with band energies (116 atoms, 6 k-points, bands at 2 k-points, spin-polarised): 68 s on 32 vCPUs (AMD EPYC).", "HSE06 single point (116 atoms, 4 k-points, spin-polarised, cell with vacuum): 6.8 min on 16 vCPUs (Intel Xeon).", "Together these used 9.3 vCPU-hours."]}}